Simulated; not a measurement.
{"formula": "CaCu3Fe4O12", "space_group": "Im-3", "property": "relaxed structure and formation energy", "method": {"name": "r²SCAN+U (U = 3 eV on Cu and 2.5 eV on Fe)", "program": "dft", "known_error": "On oxides, oxysalts and halides of mono- and divalent Cu in our tests, each left out of the fit of its elements' energies, it missed measured formation enthalpies by 0.02 eV per atom on average. Its competing phases and elements may have used any of our builds. Put on one zero, their energies agreed within 0.13 meV per atom in nine of ten, but about one magnetic run in fifty ended in another state."}, "notes": ["A learned potential took the relaxation's first steps, and DFT finished it. No distortion of lower symmetry was looked for, except any that an order of spins or orbitals brings, so the crystal may be unstable against one.", "The hull is built from a list of measured and predicted phases of these elements, in the same method. Most of those were relaxed by a learned potential and then loosely by DFT, which in a few left the potential's cell as it was.", "The energies of the metals with a U, and of O₂, F₂ and Cl₂, each have a shift that is fitted to measured formation enthalpies.", "The states at the Fermi level are averaged over about 0.1 eV.", "The formation energy is relative to fcc Ca, Cu's fitted energy, Fe's fitted energy and O₂'s fitted energy.", "Our list of phases has no other structure of this formula, so none was compared.", "The relaxed crystal is itself among the listed phases, one from the Materials Project.", "r²SCAN+U can choose the wrong magnetic order, or give one to a crystal that really has none."], "caution": "Some of these results are doubtful; see the notes after them.", "values": {"formation_energy_eV_per_atom": -1.4, "energy_above_hull_meV_per_atom": 50, "band_gap_eV": 0.0, "states_at_fermi_level_per_eV_per_atom": 0.1, "unenhanced_sommerfeld_coefficient_mJ_per_K2_per_mol_of_atoms": 0.22, "density_g_per_cm3": 5.41, "volume_Å3_per_atom": 9.91, "magnetic_order": "ferrimagnetic", "kind_of_order_is_decided_in_this_method": true, "net_moment_μB_per_formula_unit": 9.0, "dimensions_of_bonding": 3, "is_polar": false, "nearest_neighbours_Å": {"Cu–O": 1.86, "Fe–O": 1.98, "Ca–O": 2.61}, "neighbours": {"Ca": "12 O at 2.61 Å [CaO₁₂ icosahedron]", "Cu": "4 O at 1.86 Å [CuO₄ square, angles 84 to 96°]", "Fe": "6 O at 1.98 Å [FeO₆ octahedron]", "O": "1 Cu at 1.86 Å, 2 Fe at 1.98 Å and 1 Ca at 2.61 Å"}, "shortest_distances_of_other_pairs_Å": {"Ca–Fe": 3.18, "Cu–Fe": 3.18, "Ca–Cu": 3.67, "Cu–Cu": 3.67, "Fe–Fe": 3.67}, "lowest_mixture_of_other_formulas": [{"formula": "Fe2O3", "space_group": "R-3c", "share_of_atoms": 0.5, "formation_energy_eV_per_atom": -1.703, "structure_is_from": "the Materials Project"}, {"formula": "CaCu2O4", "space_group": "I4_1/a", "share_of_atoms": 0.35, "formation_energy_eV_per_atom": -1.479, "structure_is_from": "the Materials Project"}, {"formula": "CuO", "space_group": "C2/c", "share_of_atoms": 0.1, "formation_energy_eV_per_atom": -0.813, "structure_is_from": "the Materials Project"}, {"formula": "O2", "share_of_atoms": 0.05}], "energy_above_that_mixture_meV_per_atom": 50}, "structure": {"cell": {"a": 7.346}, "sites": [["Ca", "2a", 0, 0, 0], ["Cu", "6b", 0, 0.5, 0.5], ["Fe", "8c", 0.25, 0.25, 0.25], ["O", "24g", 0, 0.1695, 0.3121]], "relaxed_in": "r²SCAN+U (U = 3 eV on Cu and 2.5 eV on Fe)", "before_relaxation": {"source": "a calculated one from the Materials Project", "space_group": "Im-3", "cell": {"a": 7.437}, "sites": [["Ca", "2a", 0, 0, 0], ["Cu", "6b", 0, 0.5, 0.5], ["Fe", "8c", 0.25, 0.25, 0.25], ["O", "24g", 0, 0.1686, 0.3123]]}}, "notes_on_the_results": {"notes": ["Through its 12 O, Ca shares faces with 8 Fe, and edges with 6 Cu. Through its 4 O, Cu shares edges with 2 Ca, and corners with 8 Fe. Through its 6 O, Fe shares faces with 2 Ca, and corners with 6 Cu and 6 Fe (Fe–O–Fe 136°).", "In its magnetic order, a distortion strains the crystal by up to 0.3% and shifts atoms by up to 0.02 Å, which is averaged out in the structure that is given.", "Occupations of the d shells' natural orbitals, out of 1 for each spin, with U = 3 eV on Cu and 2.5 eV on Fe: Cu, majority 1.00, 0.99 × 2, 0.98, 0.68 and minority 1.00, 0.99 × 2, 0.98, 0.60; Fe, majority 1.00, 0.99 × 2, 0.97, 0.94 and minority 0.29, 0.27, 0.13, 0.10, 0.09.", "The electrons with a U may settle in several states, and this is the lowest that a search found in this cell.", "It has no gap, as the valence and conduction bands overlap, by at least 0.47 eV.", "The crystal comes out as a metal with its U, which suits insulators: a U favours moments, and an order of charges or orbitals that would open a gap can be missed."]}, "run_times": {"relaxation_and_ground_state": ["r²SCAN+U single point, 8 runs (20 atoms): from 9 s (3×3×3 k-mesh, spin-polarised, light settings) to 22 s (6×6×6 k-mesh, spin-polarised, light settings) on 4 vCPUs (AMD EPYC), summing to 2.0 min.", "r²SCAN+U single point, 16 runs (spin-polarised): from 9 s (20 atoms, 6×6×6 k-mesh, light settings) to 54 s (20 atoms, 500 k-points) on 16 vCPUs (AMD EPYC), summing to 6.5 min.", "r²SCAN+U search for the lowest filling of the orbitals, 2 runs (20 atoms, 3×3×3 k-mesh, spin-polarised, light settings): 16 to 28 s each on 4 vCPUs (AMD EPYC).", "r²SCAN+U relaxation, 3 runs (20 atoms, 6×6×6 k-mesh, spin-polarised, 5 steps): 17 to 25 s each on 16 vCPUs (AMD EPYC), summing to 67 s.", "r²SCAN+U single point with band energies, 5 runs (20 atoms, 8×8×8 k-mesh, spin-polarised): from 14 s (bands at 19 k-points) to 61 s (bands at 250 k-points) on 16 vCPUs (AMD EPYC), summing to 2.8 min.", "Together these used 3.0 vCPU-hours."]}}